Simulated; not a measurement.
{"formula": "Rb2Mo(O2)4", "space_group": "P2_1/c", "property": "relaxed structure and formation energy", "method": {"name": "r²SCAN", "program": "dft", "known_error": "On oxides and halides in our tests, it missed measured formation enthalpies by 0.07 eV per atom and volumes by 1% on average. Its competing phases and elements may have used any of our builds. Put on one zero, their energies agreed within 0.13 meV per atom in nine of ten, but about one magnetic run in fifty ended in another state."}, "notes": ["The hull is built from a list of measured and predicted phases of these elements, in the same method. Most of those were relaxed by a learned potential and then loosely by DFT, which in a few left the potential's cell as it was.", "In our tests the cohesive energies of 22 transition metals missed by 0.4 eV per atom on average, and a compound carries its elements' errors in proportion.", "A label such as Rb1 counts that element's sites, in the structure's order.", "The formation energy is relative to bcc Rb, bcc Mo and O₂ molecules.", "Our list of phases has no other structure of this formula, so none was compared.", "The gap in r²SCAN is typically 20 to 30% too narrow, by our tests."], "values": {"formation_energy_eV_per_atom": -1.18, "energy_above_hull_meV_per_atom": 277, "cohesive_energy_eV_per_atom": 3.89, "band_gap_eV": 1.94, "gap_is_direct": false, "least_direct_gap_eV": 2.0, "density_g_per_cm3": 3.7, "volume_Å3_per_atom": 16.12, "magnetic_order": "none", "dimensions_of_bonding": 3, "is_polar": false, "nearest_neighbours_Å": {"O–O": 1.46, "Mo–O": 1.95, "Rb–O": 2.84}, "neighbours": {"Rb1": "11 O at 2.84 to 3.24 Å [2 more O at 3.78 to 3.88 Å]", "Rb2": "12 O at 2.87 to 3.45 Å [1 more O at 3.66 Å]", "Mo": "8 O (2 at 1.95, 2 at 1.96 and 4 at 1.97 Å)", "O1, O2, O4 and O5": "1 O at 1.47 Å, 1 Mo at 1.96 to 1.97 Å (O–O–Mo 68°) and 3 Rb at 2.88 to 3.38 Å", "O3, O6 and O8": "1 O at 1.46 Å, 1 Mo at 1.95 to 1.97 Å (O–O–Mo 68 to 69°) and 2 Rb at 2.84 to 2.98 Å", "O7": "1 O at 1.46 Å, 1 Mo at 1.97 Å (O–O–Mo 67°) and 4 Rb at 3.07 to 3.41 Å"}, "shortest_distances_of_other_pairs_Å": {"Rb–Mo": 3.88}, "lowest_mixture_of_other_formulas": [{"formula": "Rb2MoO4", "space_group": "C2/m", "share_of_atoms": 0.636, "formation_energy_eV_per_atom": -2.275, "structure_is_from": "the Materials Project"}, {"formula": "O2", "space_group": "C2/m", "share_of_atoms": 0.364, "formation_energy_eV_per_atom": -0.028, "structure_is_from": "the Materials Project"}], "energy_above_that_mixture_meV_per_atom": 277}, "structure": {"cell": {"a": 6.925, "b": 8.621, "c": 13.274, "beta": 116.52}, "sites": [["Rb", "4e", 0.0102, 0.0237, 0.2684], ["Rb", "4e", 0.3439, 0.1908, 0.0899], ["Mo", "4e", 0.3183, 0.7223, 0.0858], ["O", "4e", 0.0769, 0.697, 0.6098], ["O", "4e", 0.1456, 0.7375, 0.9213], ["O", "4e", 0.2078, 0.5114, 0.0827], ["O", "4e", 0.2772, 0.6236, 0.4688], ["O", "4e", 0.2818, 0.6211, 0.6831], ["O", "4e", 0.3617, 0.5588, 0.1959], ["O", "4e", 0.3694, 0.2323, 0.8404], ["O", "4e", 0.427, 0.1449, 0.4251]], "relaxed_in": "r²SCAN", "before_relaxation": {"source": "a calculated one from the Materials Cloud three-dimensional crystals database, as copied in the data set Massive Atomic Diversity", "space_group": "P2_1/c", "cell": {"a": 6.895, "b": 8.664, "c": 13.291, "beta": 116.51}, "sites": [["Rb", "4e", 0.0085, 0.0239, 0.2688], ["Rb", "4e", 0.3418, 0.192, 0.0883], ["Mo", "4e", 0.3194, 0.7249, 0.0868], ["O", "4e", 0.0749, 0.6964, 0.6093], ["O", "4e", 0.1457, 0.7339, 0.9219], ["O", "4e", 0.2144, 0.5128, 0.0866], ["O", "4e", 0.2749, 0.6263, 0.4667], ["O", "4e", 0.2775, 0.6163, 0.681], ["O", "4e", 0.3656, 0.5646, 0.1987], ["O", "4e", 0.3677, 0.2253, 0.8391], ["O", "4e", 0.4203, 0.1504, 0.4214]]}}, "notes_on_the_results": {"notes": ["DFT reaches this structure both by itself and after a learned potential has taken the relaxation's first steps. No distortion of lower symmetry was looked for, except any that an order of spins or orbitals brings, so the crystal may be unstable against one.", "No moments survive from a start with parallel spins.", "The band gap is indirect, from Γ to the zone-boundary point k = (0.5, 0, 0). The least direct gap lies at a point near k = (0.29, 0.02, −0.14). Here k is in the reciprocal axes of the conventional cell."]}, "run_times": {"relaxation_and_ground_state": ["The learned potential PET-MAD, first guess at the structure, which DFT may not use (44 atoms): 21 s on 4 vCPUs (AMD EPYC).", "r²SCAN single point, 2 runs (44 atoms, 18 k-points, spin-polarised): 29 to 40 s each on 4 vCPUs.", "r²SCAN single point (44 atoms, 72 k-points): 3 s on one H100 GPU.", "r²SCAN relaxation (44 atoms, 18 k-points, 9 steps): 24 s on 16 vCPUs (AMD EPYC).", "r²SCAN relaxation (44 atoms, 12 k-points, 5 steps): 31 s on 4 vCPUs (AMD EPYC 9R45).", "r²SCAN single point with band energies (44 atoms, 18 k-points, bands at 45 k-points): 3 s on one H100 GPU.", "r²SCAN single point with band energies, 2 runs (44 atoms, 18 k-points): 49 s (bands at 37 k-points) and 1.7 min (bands at 10 k-points) on 4 vCPUs (AMD EPYC).", "Together these used 25 vCPU-minutes and 6 s of an H100."]}}